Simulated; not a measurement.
{"property": "capture of carriers at a defect's level", "host": "rhombohedral LaAlO₃", "formula": "LaAlO3", "space_group": "R-3c", "defect": "vanadium (V, which isn't a vacancy) on a site of Al", "symbol": "V_Al", "level": "(0/-1)", "series": ["Capture at the levels of V_Al in rhombohedral LaAlO₃", "Capture at the (0/-1) level of V_Al in rhombohedral LaAlO₃, alone and with a neighbouring defect", "Capture at the (0/-1) level of defects on a site of Al in rhombohedral LaAlO₃", "Capture at the (0/-1) level of V on a cation's site, in several hosts"], "method": "Every value is calculated by DFT, and not measured, in our plane-wave PAW DFT code. Each is under its method's name: the screened hybrid HSE06; DD-r²SCAN, which is r²SCAN with a share of 1/ε∞ = 0.226 of unscreened exact exchange; the middle-range hybrid HISS; or plain r²SCAN, whose gap is too narrow. The cell has 160 sites, on r²SCAN's lattice, with one mean-value k-point and smooth cutoffs centred on 510 eV (HSE06 and HISS) and 540 eV (DD-r²SCAN and r²SCAN). Each charge's start came from a search of many sites, shapes and spins in r²SCAN and HSE06. HSE06 relaxed those starts. To find two states that a downhill path joins, one charge's structure is then given the other charge and relaxed. Each method relaxed both states at those spins, and followed each along the line through the minima, with closed shells kept unpolarised. Lower electronic states were searched for at both minima's structures, and not at the other points. The points take a looser SCF tolerance than the default, which moved a test's energy by under 0.2 meV. Where the carrier leaves its orbital on the defect, the difference of the two curves is extended as a straight line. Levels have Kumagai and Oba's correction (Phys. Rev. B 89, 195205), and count from that method's own band edges. The ions beyond the cell are added, as a second vibration that a point charge displaces, to the relaxation energies, Huang–Rhys factors, light, barriers and cross-sections. Cross-sections follow Alkauskas, Yan and Van de Walle (Phys. Rev. B 90, 075202), on each method's anharmonic curves. All take HSE06's electron–phonon coupling with the bands within 26 meV of the edge, uncorrected for the cell's charge, and a point charge's Sommerfeld factor at HSE06's harmonic mean mass. That analysis is by our own code. There is no spin–orbit coupling, dispersion term, vibrational entropy or narrowing of the gap by vibrations.", "lab_check": {"result": "This kind missed most of the marks that were set before it was compared with measurements. Only its levels passed. The figures are HSE06's, mostly for Si, Ge and GaN, and no gate oxide or silicon nitride was checked.", "levels": "Passed in HSE06 and DD-r²SCAN, and missed in the other two. 55 of 57 were found, and missed by 0.13 eV on average (10% of the gap), and by up to 0.67. DD-r²SCAN's missed by 0.13, HISS's by 0.18 and r²SCAN's by 0.28. Differences within a host missed by 0.14 eV, which is 90% of their mean size, though those over 0.2 eV had the right sign in 93% of pairs. The only three in oxides (Ga₂O₃ and ZnO) were all about 0.4 eV too shallow (34 to 71% of their depth). HSE06's gaps of GaN and AlN are 8% too narrow, and the other hybrids' 5 to 16% too wide. Oxides' gaps may be further off.", "relaxation_energies": "Missed. 20 were too large by 0.17 eV on average (53% of the measured mean), as an offset and not a factor, and the other hybrids' were larger still. In GaN about 0.07 eV of that comes from how the measured ones are defined. Changes within a host were good to 28%, and those over 0.1 eV had the right sign in 96% of pairs. Ten phonon energies were 37% too low, largely as they leave out the ions beyond the cell.", "light": "Missed. All 16 energies were too low, by 0.45 eV on average (17%; DD-r²SCAN's missed by 12% and HISS's by 11%) and by up to 1.3 in ZnO, though changes over 0.2 eV within a host all had the right sign. Ten widths in GaN were within 11% on average, but their order was unreliable.", "cross_sections": "Missed badly. 30 of 44 got a value. The 16 that release under three times their relaxation energy were off by a median factor of 10, and by up to 10⁵. The other 14 were off by a median factor of about 6,000, and by up to 10¹⁰ or more, nearly all too low, as were all 7 at attractive centres.", "barriers": "Missed. The cross-sections' own had a value for only 11, which missed by 0.02 eV on average, or as much as their size. Of the 16 classical barriers on the curves, 8 were under 0.1 eV, and the rest were 0.12 to 2.3 eV. So a high barrier or a small cross-section here doesn't show that the real capture is slow."}, "known_error": "A random sample, of 69 levels of 25 defects, was repeated in HSE06 in a cell about twice as large, at one k-point. In gaps over 2 eV the levels moved by 0.3% of the gap on average, the relaxation energies by 1.5% of their mean and the barriers by 5% of theirs. In narrower gaps those were 1.3%, 7% and 27%, the last mostly in a few cases. Cross-sections typically moved under twofold, but at worst by over 10⁵ (in Ge). By the later, fuller set of those repeats, about one in nine distances between the minima, and one in seven Huang–Rhys factors, moved by 10% or more. Searching 26 crossings in all coordinates changed their barriers by about 20% of their mean, and lowered 5 by over 0.1 eV. In a small cell, VASP's HSE06 repeated 172 sums of the two relaxation energies to 0.3% of their mean in the wider gaps, and to 0.5% in the narrower. In one more it ended in another electronic state, and was 55% higher. A barrier that rests on an extended curve is rough. Searching 47 defects again, with three times the random moves, found a state that was over 0.1 eV lower at 5 of their 154 stable charges (3%), all in oxides.", "definitions": "Q is the mass-weighted distance along the straight line from the higher charge's minimum (x = 0) to the lower's (x = 1). A charge's relaxation energy is its energy at the other's structure above its own minimum. Its phonon energy is from the cell's curvature along Q about that minimum, and its Huang–Rhys factor counts the phonons in its relaxation. A barrier on the curves is the least classical energy at which the two states meet, with the carrier at its band's edge. Tunnelling or a crossing off the line can make a real activation energy far lower, and a repulsive centre's field adds to it. Marcus's is (released − λ)²/4λ, for the mean relaxation energy λ, where the two are within twofold. A capture is inverted if it releases more than the final charge's relaxation energy. Light's energies are vertical ones, between the level and that band's edge. They're given where they lie in the gap and both charges keep the carrier on the defect, and don't show that it glows. A width is at half height, for a Gaussian. It takes one vibration along the line for all those in the cell, and so is narrower than they would give wherever soft and stiff ones both take part. A cross-section is for direct capture by many phonons alone, into one final structure, and is the coefficient over √(3kT/m), with the density-of-states mass. It leaves out capture through excited or hydrogen-like states, other vibrations, Auger capture and light, so a real one can be far larger. The carrier is taken to be in its band, though many oxides trap holes by themselves. A host's atom between the sites, with an empty site beside it, has sometimes just swung aside by about 1 Å, with its bonds whole. A small v is a vacancy.", "notes_with_values_in_HSE06_unless_they_name_another_method": ["Some of these results are doubtful; see the notes after them."], "band_gap_eV": {"HSE06": 5.47, "DD-r²SCAN": 6.24, "HISS": 6.16, "r²SCAN": 4.39}, "level_above_valence_band_eV": {"HSE06": 4.31, "DD-r²SCAN": 4.69, "HISS": 4.83, "r²SCAN": 3.5}, "distance_between_the_minima_u½Å": {"HSE06": 1.74, "DD-r²SCAN": 1.72, "HISS": 1.76, "r²SCAN": 1.95}, "longest_move_of_an_atom_Å": {"HSE06": 0.07, "DD-r²SCAN": 0.07, "HISS": 0.07, "r²SCAN": 0.08}, "part_of_each_relaxation_energy_from_ions_beyond_the_cell_eV": 0.33, "states": [{"charge": 0, "net_spin_μB": 2, "structure_in_HSE06": "One V lies on a 6-fold site of Al, with 6 O at 1.97 Å.", "relaxation_energy_eV": {"HSE06": 1.01, "DD-r²SCAN": 1.05, "HISS": 1.11, "r²SCAN": 0.87}, "phonon_energy_meV": {"HSE06": 44, "DD-r²SCAN": 45, "HISS": 46, "r²SCAN": 35}, "Huang_Rhys_factor": {"HSE06": 20.0, "DD-r²SCAN": 20.0, "HISS": 21.0, "r²SCAN": 20.0}}, {"charge": -1, "net_spin_μB": 3, "structure_in_HSE06": "One V lies on a 6-fold site of Al, with 6 O at 2.03 to 2.04 Å.", "relaxation_energy_eV": {"HSE06": 0.97, "DD-r²SCAN": 1.02, "HISS": 1.08, "r²SCAN": 0.83}, "phonon_energy_meV": {"HSE06": 42, "DD-r²SCAN": 44, "HISS": 45, "r²SCAN": 34}, "Huang_Rhys_factor": {"HSE06": 19.0, "DD-r²SCAN": 20.0, "HISS": 21.0, "r²SCAN": 19.0}}], "electron_capture": {"reaction": "V_Al(0) + e⁻ → V_Al(-1)", "centre": "neutral", "energy_released_eV": {"HSE06": 1.16, "DD-r²SCAN": 1.56, "HISS": 1.33, "r²SCAN": 0.89}, "barrier_rests_on_an_extended_curve_in": "r²SCAN", "barrier_on_the_curves_eV": {"HSE06": 0.01, "DD-r²SCAN": 0.08, "HISS": 0.01, "r²SCAN": 0.0}, "Marcus's_barrier_eV": {"HSE06": 0.01, "DD-r²SCAN": 0.07, "HISS": 0.01, "r²SCAN": 0.0}, "emitted_light_eV": {"HSE06": 0.19, "DD-r²SCAN": 0.54, "HISS": 0.25, "r²SCAN": 0.06}, "absorbed_light_that_frees_the_carrier_eV": {"HSE06": 2.16, "DD-r²SCAN": 2.61, "HISS": 2.43, "r²SCAN": 1.76}, "direct_multiphonon_cross_section_at_300_K_cm²": {"HSE06": 9e-17, "DD-r²SCAN": 1.9e-17, "HISS": 7.7e-17, "r²SCAN": 1.5e-16}, "its_range_among_the_hybrids_in_decades": 0.7, "in_HSE06": {"coupling_eV_per_u½Å": 0.0045, "coupling_taken_at": "V_Al(-1)", "Sommerfeld_factor_at_300_K": 1.0, "coefficient_at_300_K_cm³_per_s": 1.4e-09, "cross_section_cm²": {"150 K": 1.3e-16, "450 K": 7.1e-17}, "its_activation_energy_near_300_K_eV": -0.01}}, "hole_capture": {"reaction": "V_Al(-1) + h⁺ → V_Al(0)", "centre": "attractive", "energy_released_eV": {"HSE06": 4.31, "DD-r²SCAN": 4.69, "HISS": 4.83, "r²SCAN": 3.5}, "barrier_rests_on_an_extended_curve_in": "r²SCAN", "barrier_on_the_curves_eV": {"HSE06": "over 2.5", "DD-r²SCAN": "over 2.5", "HISS": "over 2.5"}, "Marcus's_barrier_eV": {"HSE06": "over 2.5", "DD-r²SCAN": "over 2.5", "HISS": "over 2.5", "r²SCAN": 2.06}, "emitted_light_eV": {"HSE06": 3.3, "DD-r²SCAN": 3.64, "HISS": 3.73, "r²SCAN": 2.63}, "its_width_at_0_K_eV": {"HSE06": 0.55, "DD-r²SCAN": 0.57, "HISS": 0.58}, "absorbed_light_that_frees_the_carrier_eV": {"HSE06": 5.28, "DD-r²SCAN": 5.7, "HISS": 5.91, "r²SCAN": 4.33}, "doubts_on_the_cross_section": "In HSE06 the capture releases over three times its relaxation energy, where one vibration gives far too little, and other routes usually take over. The coupling along the line is very weak, as it is where symmetry forbids it, so other vibrations, or a band just past the edge, may carry the capture. An attractive centre often captures much faster through its hydrogen-like states.", "direct_multiphonon_cross_section_at_300_K_cm²": {"HSE06": "under 1e-24", "DD-r²SCAN": "under 1e-24", "HISS": "under 1e-24", "r²SCAN": "under 1e-24"}, "in_HSE06": {"coupling_eV_per_u½Å": 0.0028, "coupling_taken_at": "V_Al(0)", "Sommerfeld_factor_at_300_K": 7.6}}, "agreement_between_methods": {"the_level_lies": {"in the gap's upper half": "HSE06, DD-r²SCAN, HISS and r²SCAN"}, "the_lower_barrier_on_the_curves_is": {"the electron's": "HSE06, DD-r²SCAN, HISS and r²SCAN"}, "the_electron's_capture_is": {"inverted": "HSE06, DD-r²SCAN, HISS and r²SCAN"}, "the_hole's_capture_is": {"inverted": "HSE06, DD-r²SCAN, HISS and r²SCAN"}, "range_of_λ_among_the_hybrids_as_percent_of_its_mean": 10}, "atoms_in_HSE06": {"orbital_that_takes_the_carrier": "By Löwdin's projections at x = 0.5 and one k-point, which can make like atoms differ, it has 81% on V1 (mostly d), and 1% on the half of the atoms that is furthest from the defect.", "bonds_and_near_distances_that_change_most_Å_from_0_to_-1": ["O1–V1 1.970 → 2.035", "O2–V1 1.970 → 2.035", "O3–V1 1.972 → 2.035", "O4–V1 1.972 → 2.035", "O5–V1 1.975 → 2.035", "O6–V1 1.975 → 2.035"], "columns": "atom | place at x = 0, in Å from the defect's middle | move to x = 1, in Å | moments at x = 0 and 1, in μB | Bader charges likewise", "nearest_atoms": ["V1 | 0.00 0.00 0.00 | 0.00 0.00 0.00 | 1.70 2.40 | 1.96 1.53", "O1 | 1.51 0.60 -1.12 | 0.05 0.01 -0.04 | 0.03 0.05 | -1.49 -1.52", "O2 | -1.51 -0.60 1.12 | -0.05 -0.01 0.04 | 0.03 0.05 | -1.49 -1.52", "O3 | 0.22 1.59 1.14 | 0.03 0.06 0.02 | 0.03 0.05 | -1.49 -1.52", "O4 | -0.22 -1.59 -1.14 | -0.03 -0.06 -0.02 | 0.03 0.05 | -1.49 -1.52", "O5 | 1.28 -1.01 1.11 | 0.02 -0.04 0.05 | 0.03 0.05 | -1.49 -1.52", "O6 | -1.28 1.01 -1.11 | -0.02 0.04 -0.05 | 0.03 0.05 | -1.49 -1.52"]}, "curves_in_HSE06": {"columns": "x | Q in u½Å | the cell's energy in eV above its own minimum, of V_Al(0) | of V_Al(-1). Brackets mark a point that the curve leaves out, as one charge's electrons are changing their state there or before it, and a dash one that wasn't obtained.", "points": ["-1.91 | -3.33 | 2.603 | –", "-1.41 | -2.45 | 1.403 | –", "-0.93 | -1.61 | 0.603 | (1.961)", "-0.45 | -0.79 | 0.142 | 1.346", "0.00 | 0.00 | 0.000 | 0.644", "0.25 | 0.43 | 0.043 | 0.363", "0.50 | 0.87 | 0.171 | 0.162", "0.75 | 1.30 | 0.383 | 0.041", "1.00 | 1.74 | 0.678 | 0.000", "1.47 | 2.55 | 1.448 | 0.140", "1.96 | 3.42 | 2.574 | 0.600", "2.47 | 4.30 | 4.042 | 1.399", "3.01 | 5.23 | 5.924 | 2.598"]}, "host_crystal": {"primitive_cell_Å": ["-2.6844 1.5498 4.3704", "-2.6844 -1.5498 -4.3704", "0.0000 -3.0997 4.3704"], "supercell_matrix": [[-1, 1, -1], [-1, 1, 3], [3, 1, -1]], "nearest_image_Å": 13.1, "means_over_directions_in_r²SCAN": {"optical_permittivity": 4.42, "static_permittivity": 27.1, "mean_longitudinal_optical_phonon_meV": 78}, "masses_of_one_band_and_valley_in_HSE06": {"electron": {"density_of_states": 0.57, "harmonic_mean": 0.56}, "hole": {"density_of_states": 2.6, "harmonic_mean": 1.6}}}, "notes_on_the_results": {"notes_with_values_in_HSE06_unless_they_name_another_method": ["In r²SCAN the carrier changes its orbital on the defect between the minima. The curves keep to one orbital, so barriers beyond that change are less sure."]}, "run_times": ["HSE06 relaxation and search for lower electronic states in our DFT code, 3 runs (160 atoms): 28 to 83 s each on one H100.", "HSE06 in our DFT code: both charges' relaxations, the points of both curves, and the searches for lower electronic states (160 atoms): 294 s on one H100.", "HSE06 relaxation of the perfect supercell, and band edges in the primitive cell, in our DFT code (160 atoms): 13 s on one H100.", "HSE06 electron–phonon couplings with the band edges in our DFT code (160 atoms): 229 s on one H100.", "DD-r²SCAN in our DFT code: both charges' relaxations, the points of both curves, and the searches for lower electronic states (160 atoms): 379 s on one H100.", "DD-r²SCAN relaxation of the perfect supercell, and band edges in the primitive cell, in our DFT code (160 atoms): 14 s on one H100.", "HISS in our DFT code: both charges' relaxations, the points of both curves, and the searches for lower electronic states (160 atoms): 382 s on one H100.", "HISS relaxation of the perfect supercell, and band edges in the primitive cell, in our DFT code (160 atoms): 25 s on one H100.", "r²SCAN in our DFT code: both charges' relaxations, the points of both curves, and the searches for lower electronic states (160 atoms): 1,913 s on 32 vCPUs (Intel Xeon 6975P-C).", "r²SCAN relaxation of the perfect supercell, and band edges in the primitive cell, in our DFT code (160 atoms): 40 s on 32 vCPUs (Intel Xeon)."]}